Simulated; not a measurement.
{"formula": "MgF2", "space_group": "P4_2/mnm", "property": "a dopant's or impurity's charge states, levels and formation energy", "of": {"defect": "In on Mg's site"}, "series": ["Guests on Mg's site in MgF2 (P4_2/mnm)", "In on Mg's site in different crystals"], "results": {"r²SCAN": {"method": {"name": "r²SCAN supercell at one k-point, searched from several starting structures in PBEsol, corrected for its size, and set against HSE06's band edges, with the energies of the states that are stable or nearly so from a larger supercell of 192 atoms", "program": "VASP 6.6.1 for the supercells and the alignment of the band edges, and our DFT code for the host's permittivities, gap in HSE06 and competing phases, with our own scripts for the search, the relaxations and the size correction", "known_error": "As it's run here, 16 levels of single donors were 0.12 eV from measured ones on average, or 39% of their mean depth. It gave no value for 4 more, which may be the harder ones. The tests of the method as it's run here weren't blind: the calculation, and our rules for which values count, were refined after results on those cases had been seen, though nothing was fitted to them. With earlier builds and no larger supercell, a blind test missed our pass mark on 20 donors, whose depths were 0.15 eV from measured ones on average (75% of the mean depth). Formation energies were checked only for 8 interstitial 3d metals in Si, and were 0.43 eV (16%) from measured ones on average, and mostly too low.", "formation_energies": "They are VASP's, all lowered by 0.19 eV, which is our DFT code's difference from it on single points at a charge of +1, each with its own elements. That is because VASP's PAW files here are lighter. At a charge of −1 the shifted energy still lies about 0.16 eV below our DFT code's."}, "values": {"host_band_gap_in_HSE06_eV": 9.47, "stable_charges": [1, 0, -1], "transition_levels": [{"charges": "+1/0", "above_valence_band_eV": 6.67, "below_conduction_band_eV": 2.79}, {"charges": "0/-1", "above_valence_band_eV": 7.0, "below_conduction_band_eV": 2.46}], "formation_energy_with_fermi_level_at_valence_band_top_eV": {"+1": -4.8, "0": 1.88, "-1": 8.88}, "formation_energy_with_fermi_level_in_mid_gap_eV": -0.06, "growth_for_these_energies": {"favours_the_defect": "most", "chemical_potentials_from_elements_at_0_K_eV": {"In": 0.0, "Mg": -4.01}, "in_equilibrium_with": ["solid InF₂ from Alexandria"]}, "unpaired_electrons": {"+1": 0, "0": 1, "-1": 0}, "capture_of_a_carrier": {"charge_before": 0, "captures": "hole", "zero_phonon_line_eV": 6.68, "relaxation_energy_eV": 1.94, "mean_phonon_energy_meV": 57, "huang_rhys_factor": 33.8, "classical_barrier_to_nonradiative_capture_eV": 2.89, "emission_peak_if_radiative_eV": 4.73, "emission_width_at_300_K_eV": 0.88}}, "bader_charges": {"method": "Bader's partition of r²SCAN's density in our DFT code, on VASP's structures and spins, in units of e. They are usually much smaller than formal charges.", "by_the_cell's_charge": {"+1": {"guest": 2.23, "atom_that_it_replaces": 1.8, "nearest_neighbours": [{"element": "F", "count": 6, "mean_charge": -0.82, "in_the_perfect_crystal": -0.9}]}, "0": {"guest": 1.66, "atom_that_it_replaces": 1.8, "nearest_neighbours": [{"element": "F", "count": 6, "mean_charge": -0.87, "in_the_perfect_crystal": -0.9}]}, "−1": {"guest": 0.98, "atom_that_it_replaces": 1.8, "nearest_neighbours": [{"element": "F", "count": 6, "mean_charge": -0.9, "in_the_perfect_crystal": -0.9}]}}}, "second_code": {"method": "Our DFT code repeated the stable states in r²SCAN as single points on VASP's structures and spins, with its own PAW files and its own energies of the elements. It then searched each for a lower electronic state, with the spin free and the atoms held. The structures, the band edges, any change in a larger supercell and any hydrogen-like estimate are taken from the first calculation, so those aren't checked.", "levels_above_valence_band": {"(+1/0)": {"VASP_eV": 6.67, "dft_eV": 6.79, "difference_as_percent_of_the_gap": 1.2}, "(0/−1)": {"VASP_eV": 7.0, "dft_eV": 7.04, "difference_as_percent_of_the_gap": 0.4}}, "formation_energy_from_the_elements_in_mid_gap": {"VASP_eV": 4.14, "dft_eV": 3.95, "difference_as_percent": -4.6}, "search_by_charge": {"+1": "It found no state more than 0.05 eV lower.", "0": "It found no state more than 0.05 eV lower.", "−1": "It found no state more than 0.05 eV lower."}}, "g0w0": {"method": "Our DFT code ran G₀W₀ from r²SCAN, without spin–orbit coupling, on the host's own cell, with a k-mesh of 5×3×3, and on the defect's closed shells, with the supercell's 78 sites and one k-point. A closed shell's quasiparticle gives the level with the atoms held, and our own code corrects that for the cell's size, taking its charge as a point. VASP's energy of the relaxation that follows is added where an electron leaves, and subtracted where one arrives. A level that takes several electrons at once is the mean of its steps. These levels weren't converged in the cell's size or checked against measurements, and a d or f level can depend strongly on the functional from which G₀W₀ starts.", "host's_gap_eV": 12.54, "levels": {"(+1/0)": {"r²SCAN's_level_as_percent_of_HSE06's_gap": 71, "G₀W₀'s_level_above_its_valence_band_eV": 8.6, "as_percent_of_its_gap": 69, "steps": [{"from_charge": 1, "to_charge": 0, "G₀W₀'s_level_with_the_atoms_held_eV": 10.47, "r²SCAN's_relaxation_energy_eV": 1.84, "change_in_a_larger_supercell_eV": -0.03}]}, "(0/−1)": {"r²SCAN's_level_as_percent_of_HSE06's_gap": 74, "G₀W₀'s_level_above_its_valence_band_eV": 8.7, "as_percent_of_its_gap": 69, "steps": [{"from_charge": -1, "to_charge": 0, "G₀W₀'s_level_with_the_atoms_held_eV": 6.75, "r²SCAN's_relaxation_energy_eV": 2.02, "change_in_a_larger_supercell_eV": -0.07}]}}}}, "HSE06": {"method": {"name": "HSE06 supercell at one k-point, with the atoms relaxed from where r²SCAN left them after a search in PBEsol, and corrected for its size, with r²SCAN's changes of energy in a larger supercell of 192 atoms", "program": "Our DFT code, after the semilocal runs in VASP 6.6.1, with our own scripts for the search, the relaxations and the size correction", "known_error": "As it's run here, 19 levels of single donors were 0.10 eV from measured ones on average, or 32% of their mean depth. It gave no value for 1 more, which may be the harder ones. The tests of the method as it's run here weren't blind: the calculation, and our rules for which values count, were refined after results on those cases had been seen, though nothing was fitted to them. With an earlier build of VASP, no larger supercell and the atoms held, a blind test missed our pass mark on 20 donors, whose depths were 0.13 eV from measured ones on average (59% of the mean depth)."}, "values": {"host_band_gap_eV": 9.47, "stable_charges": [1, 0, -1], "transition_levels": [{"charges": "+1/0", "above_valence_band_eV": 6.8, "below_conduction_band_eV": 2.66}, {"charges": "0/-1", "above_valence_band_eV": 7.0, "below_conduction_band_eV": 2.47}], "capture_of_a_carrier": {"charge_before": 0, "captures": "hole", "zero_phonon_line_eV": 6.8, "relaxation_energy_eV": 2.14, "mean_phonon_energy_meV": 57, "huang_rhys_factor": 37.4, "classical_barrier_to_nonradiative_capture_eV": 2.53, "emission_peak_if_radiative_eV": 4.66, "emission_width_at_300_K_eV": 0.92}}}, "DD-RSH-CAM": {"method": {"name": "DD-RSH-CAM supercell at one k-point, with the atoms relaxed from where r²SCAN left them after a search in PBEsol, and corrected for its size, with r²SCAN's changes of energy in a larger supercell of 192 atoms", "program": "Our DFT code, after the semilocal runs in VASP 6.6.1, with our own scripts for the search, the relaxations and the size correction", "known_error": "As it's run here, 20 levels of single donors were 0.15 eV from measured ones on average, or 50% of their mean depth, and mostly too deep. The tests of the method as it's run here weren't blind: the calculation, and our rules for which values count, were refined after results on those cases had been seen, though nothing was fitted to them. With an earlier build of VASP, no larger supercell and the atoms held, a blind test missed our pass mark on 17 donors, whose depths were 0.19 eV from measured ones on average (79% of the mean depth)."}, "values": {"host_band_gap_eV": 14.21, "stable_charges": [1, -1], "further_charges_may_be_stable": true, "transition_levels": [{"charges": "+1/-1", "above_valence_band_eV": 10.39, "below_conduction_band_eV": 3.83}]}}}, "formation_energy_from_the_elements_in_mid_gap": {"about": "The guest comes from its element at 0 K, and any atom that it replaces returns to its own, so no compound limits their chemical potentials. The Fermi level is in the middle of HSE06's gap, and each method has its own lowest charge there. The elements have r²SCAN's structures and magnetic orders in each method, but for weak moments and moves worth under 0.05 eV, and any change that r²SCAN found in a larger supercell is added in each. Unless it's noted otherwise, the r²SCAN and rev-vdW-DF2 values are VASP's, shifted by our DFT code's difference from it on single points in r²SCAN. The HSE06 value comes from the same code and supercells as its levels, with no dispersion forces. The rev-vdW-DF2 value comes from single points in VASP on r²SCAN's structures and spins, at each charge within 0.5 eV of the lowest in r²SCAN. HSE06's and rev-vdW-DF2's formation energies haven't been checked against measurements.", "r²SCAN": {"program": "VASP, shifted towards our DFT code", "charge": 1, "energy_eV": 3.95}, "HSE06": {"program": "our DFT code", "charge": 1, "energy_eV": 4.11, "by_charge_with_fermi_level_at_valence_band_top_eV": {"+1": -0.63, "0": 6.18, "−1": 13.17}}, "rev-vdW-DF2": {"program": "VASP, shifted towards our DFT code", "charge": 1, "energy_eV": 4.34}, "agreement": {"on_the_sign": "they agree", "spread_eV": 0.39, "spread_as_percent_of_the_mean_size": 9}}, "explaining_quantities": {"about": "These are for the first supercell, and the charges that came out stable, except those whose energy is only an estimate. Each functional relaxes from the last one's structure, and stops once it's predicted to gain under 8 meV more (16 in r²SCAN, after its first step), so distances may be a few hundredths of an Å off its own minimum, or still the last one's. One k-point can split bonds that should be equal, by as much as 6% for a soft centre in a narrow gap, and so a splitting of that size doesn't show a real distortion. A guest's move off its site may be false too. Orbitals are Kohn–Sham ones at the supercell's one k-point, which misses the band edges, and count from that functional's own valence-band top with no correction for the cell's charge, so they aren't transition levels. The nearest atoms needn't all be bonded.", "host_band_edges_on_r²SCAN's_structure_with_the_mean_potentials_aligned": {"r²SCAN": {"valence_band_top_eV": 0.0, "conduction_band_bottom_eV": 8.05}, "HSE06": {"valence_band_top_eV": -1.13, "conduction_band_bottom_eV": 8.34}}, "host_static_permittivity_in_r²SCAN_principal_values": [4.6, 5.4, 5.4], "r²SCAN": {"moments_and_shares": "within VASP's atomic spheres", "nearest_atoms_of_the_replaced_atom_Å": {"F": [1.98, 1.98, 1.99, 1.99, 1.99, 1.99]}, "by_charge": {"+1": {"nearest_atoms_Å": {"F": [2.06, 2.07, 2.08, 2.08, 2.08, 2.08]}, "guest_off_its_site_Å": 0.0, "largest_move_of_a_host_atom_Å": 0.11, "the_cell's_moment_μB": 0, "highest_filled_orbital": {"eV": -0.18, "percent_on_the_guest": 0}, "lowest_empty_orbital": {"eV": 6.54, "percent_on_the_guest": 55}}, "0": {"no_atom_moved_in_this_functional": true, "nearest_atoms_Å": {"F": [2.19, 2.19, 2.25, 2.25, 2.25, 2.25]}, "guest_off_its_site_Å": 0.0, "largest_move_of_a_host_atom_Å": 0.27, "the_cell's_moment_μB": 1, "moment_on_the_guest_μB": 0.47, "highest_filled_orbital": {"eV": 5.41, "percent_on_the_guest": 57}, "lowest_empty_orbital": {"eV": 6.25, "percent_on_the_guest": 58}}, "-1": {"nearest_atoms_Å": {"F": [2.34, 2.36, 2.44, 2.45, 2.51, 2.52]}, "guest_off_its_site_Å": 0.37, "largest_move_of_a_host_atom_Å": 0.67, "the_cell's_moment_μB": 0, "highest_filled_orbital": {"eV": 4.95, "percent_on_the_guest": 60}, "lowest_empty_orbital": {"eV": 8.88, "percent_on_the_guest": 9}}}}, "HSE06": {"moments_and_shares": "Hirshfeld's and Voronoi's, in our DFT code", "nearest_atoms_of_the_replaced_atom_Å": {"F": [1.98, 1.98, 1.99, 1.99, 1.99, 1.99]}, "by_charge": {"+1": {"nearest_atoms_Å": {"F": [2.05, 2.05, 2.07, 2.07, 2.07, 2.07]}, "guest_off_its_site_Å": 0.0, "largest_move_of_a_host_atom_Å": 0.11, "the_cell's_moment_μB": 0, "highest_filled_orbital": {"eV": -0.18, "percent_on_the_guest": 0}, "lowest_empty_orbital": {"eV": 8.27, "percent_on_the_guest": 33}}, "0": {"no_atom_moved_in_this_functional": true, "nearest_atoms_Å": {"F": [2.19, 2.19, 2.25, 2.25, 2.25, 2.25]}, "guest_off_its_site_Å": 0.0, "largest_move_of_a_host_atom_Å": 0.27, "the_cell's_moment_μB": 1, "moment_on_the_guest_μB": 0.51, "highest_filled_orbital": {"eV": 6.04}, "lowest_empty_orbital": {"eV": 7.73, "percent_on_the_guest": 42}}, "-1": {"nearest_atoms_Å": {"F": [2.33, 2.34, 2.42, 2.43, 2.49, 2.5]}, "guest_off_its_site_Å": 0.37, "largest_move_of_a_host_atom_Å": 0.65, "the_cell's_moment_μB": 0, "highest_filled_orbital": {"eV": 5.76, "percent_on_the_guest": 51}, "lowest_empty_orbital": {"eV": 10.31, "percent_on_the_guest": 3}}}}, "DD-RSH-CAM": {"moments_and_shares": "Hirshfeld's and Voronoi's, in our DFT code", "nearest_atoms_of_the_replaced_atom_Å": {"F": [1.99, 1.99, 1.99, 1.99, 1.99, 1.99]}, "by_charge": {"+1": {"nearest_atoms_Å": {"F": [2.04, 2.05, 2.05, 2.05, 2.05, 2.05]}, "guest_off_its_site_Å": 0.0, "largest_move_of_a_host_atom_Å": 0.11, "the_cell's_moment_μB": 0, "highest_filled_orbital": {"eV": -0.18, "percent_on_the_guest": 0}, "lowest_empty_orbital": {"eV": 13.42, "percent_on_the_guest": 29}}, "-1": {"nearest_atoms_Å": {"F": [2.37, 2.37, 2.46, 2.47, 2.49, 2.5]}, "guest_off_its_site_Å": 0.26, "largest_move_of_a_host_atom_Å": 0.65, "the_cell's_moment_μB": 0, "highest_filled_orbital": {"eV": 7.53, "percent_on_the_guest": 56}, "lowest_empty_orbital": {"eV": 15.03, "percent_on_the_guest": 5}}}}}, "structure": {"host": {"relaxed_in": "r²SCAN", "relaxed_by": "our DFT code", "cell": {"a": 4.619, "c": 3.045}, "sites": [["Mg", "2a", 0, 0, 0], ["F", "4f", 0.303, 0.303, 0]], "starting_structure": "a measured one from the Crystallography Open Database"}, "defect_in_r²SCAN": {"supercell_vectors_Å": [[9.239, 0.0, -3.045], [0.0, 4.619, -9.134], [4.619, 9.239, 0.0]], "the_16_nearest_atoms_from_the_guest_by_charge_Å": {"+1": [["F", 1.46, 1.45, 0.0], ["F", -1.47, -1.46, 0.0], ["F", -0.93, 0.92, 1.61], ["F", 0.93, -0.93, -1.61], ["F", 0.93, -0.93, 1.61], ["F", -0.93, 0.93, -1.62], ["Mg", 0.0, -0.01, 3.16], ["Mg", 0.0, 0.0, -3.16], ["F", -1.37, 3.15, 0.0], ["F", 1.37, -3.16, 0.0], ["F", -3.18, 1.37, 0.01], ["F", 3.18, -1.37, -0.01], ["F", 1.4, 1.39, 3.03], ["F", 1.41, 1.39, -3.03], ["F", -1.4, -1.4, -3.03], ["F", -1.41, -1.4, 3.03]], "0": [["F", -1.56, -1.54, 0.0], ["F", 1.57, 1.54, 0.0], ["F", 0.99, -0.98, -1.77], ["F", 0.98, -0.98, 1.77], ["F", -0.99, 0.98, 1.77], ["F", -0.98, 0.98, -1.77], ["Mg", 0.01, 0.0, -3.15], ["Mg", 0.0, 0.0, 3.15], ["F", -1.39, 3.16, 0.0], ["F", 1.4, -3.17, 0.0], ["F", -3.19, 1.38, 0.0], ["F", 3.2, -1.38, 0.0], ["F", 1.41, 1.41, 3.05], ["F", -1.41, -1.42, -3.05], ["F", -1.43, -1.41, 3.05], ["F", 1.43, 1.41, -3.05]], "-1": [["F", -2.06, -1.1, 0.01], ["F", 1.25, 2.0, -0.01], ["F", 0.93, -0.75, -2.12], ["F", 0.91, -0.76, 2.14], ["F", -1.2, 1.28, -1.79], ["F", -1.21, 1.28, 1.8], ["Mg", -0.23, 0.32, -3.15], ["Mg", -0.25, 0.33, 3.16], ["F", 1.24, -2.94, 0.0], ["F", 3.01, -1.13, 0.02], ["Mg", 2.16, -2.06, 1.57], ["Mg", 2.18, -2.06, -1.56], ["F", -1.65, -1.11, -3.06], ["Mg", -2.61, -2.05, -1.54], ["F", -1.67, -1.1, 3.07], ["Mg", -2.62, -2.04, 1.56]]}}}, "notes": {"on all the methods": ["Charges from +1 to −1 were calculated, in a supercell of 78 atoms whose images lie 9.7 Å apart. There, at one mean-value k-point, away from Γ, VASP relaxed 25 defect structures with PBEsol, and then, with r²SCAN, the best at each charge that the defect held. A relaxation stops, often at its first step in the second functional, once it is predicted to gain under 4 meV more in the first or 8 meV in the second (16 after its first step), and that gain is counted. One that runs out of steps may have up to 50 meV left. The size correction (after Kumagai and Oba) uses a static permittivity of 4.6 to 5.4 by axis. Of the structures in PBEsol, 12 began from random distortions, at charges of +1, 0 and −1. Where PBEsol left other forms near the best there, the lowest few were relaxed in r²SCAN too. Last, two in PBEsol began from the best structure of a nearby charge. That stage found no clearly lower state that is counted.", "Only the nearest neighbours are listed, so longer bonds may be left out.", "Every value leaves out spin–orbit coupling, which in r²SCAN hardly changes the host's gap.", "The host was relaxed with its symmetry kept. On a coarser k-mesh that both codes took, VASP's gap with the supercell's PAW files differs from our DFT code's in HSE06 by −0.035 eV (−0.4%), and in DD-RSH-CAM by −0.087 eV (−0.6%). The conduction-band bottom is set by our DFT code's gap, so depths below it from VASP's cells would change by as much against VASP's own.", "DD-RSH-CAM's share of exact exchange comes from the electronic permittivity in r²SCAN, and wasn't made self-consistent. Fitted to the screening in the random-phase approximation on r²SCAN's bands, its inverse range is 1.53 Å⁻¹.", "The search can still miss a lower structure. In 91 settled defects of a random sample, twelve further random starting structures at each charge that they held lowered the least energy at some Fermi level by over 0.1 eV in 11, in r²SCAN's first supercell. The median of those falls was 0.4 eV (17% of the gap), and the largest 1.9 eV. Counting unstable charges too, 27 of 424 states fell by over 0.1 eV. This record's values include no such further random structures.", "To scale any error here, 0.1 eV is 1.1% of this crystal's gap in HSE06. The tests and other runs of ours that the methods' notes cite mostly used earlier builds of the programs."], "on r²SCAN": ["Aligned by the mean electrostatic potential, HSE06's valence-band top lies 1.13 eV below r²SCAN's, and its conduction-band bottom 0.29 eV above r²SCAN's, whose gap is 8.05 eV with the supercell's settings. Unless it is said below, a deep level stays put while those edges move, so its depth changes by that edge's shift.", "With r²SCAN, VASP also relaxed the states that are stable or nearly so in a larger supercell, of 192 atoms whose images lie 13.1 Å apart, and corrected them likewise. That changed their energies by +0.03 eV at +1, 0.00 eV at 0 and −0.07 eV at −1. The results include those changes, while the structures and the relaxation that follows a capture are the first cell's. Any other charge takes the change of the nearest one that was repeated. Counting from the valence-band top, the first cell alone gave (+1/0) at 6.71 eV; (0/−1) at 7.07 eV.", "At a charge of +1, it has 6 F at 2.06 to 2.08 Å, where Mg had 6 F at 1.99 Å. At a charge of 0, with one unpaired electron and 58% of the atoms' spin on one In, it has 6 F at 2.19 to 2.25 Å, where Mg had 6 F at 1.99 Å. At a charge of −1, it has 6 F at 2.34 to 2.52 Å, where Mg had 6 F at 1.99 Å, and lies 0.4 Å off the site.", "At a charge of 0 the defect can capture a hole from the valence-band top, which frees 6.68 eV. The atoms then move, by 2.0 amu^½ Å in mass-weighted distance, and give 1.94 eV to phonons, so the emission peaks at 4.73 eV. Of that relaxation, 0.66 eV is the correction for the cell's size, mostly for the ions' polarisation beyond it. The motion and its forces are only those within the cell. By the forces that set off that motion, the phonons' mean energy is 57 meV, and so the Huang–Rhys factor is 34. That makes the band 0.79 eV wide at half its height in the cold, and 0.88 eV at 300 K. The two states' parabolas cross 2.9 eV up, which is the classical barrier to capture without light. Any error in HSE06's gap passes into these energies. Stiff modes rule the phonons' mean energy, so the Huang–Rhys factor is a lower bound. The hole is taken from its band's edge, though by this method it first traps itself in this crystal, by 1.42 eV, which would lower the zero-phonon line by as much. In our tests of an earlier version of this method in GaN, emission peaks were 0.15 to 0.9 eV too low, or 4 to 26% of its gap.", "F₂ is taken as no richer than at 1000 K and 1 bar, and all else is at 0 K. With the Fermi level less than 4.80 eV above the valence-band top, or less than 0.59 eV below the conduction-band bottom, its energy is below zero, so it would form until it had pushed the Fermi level back.", "HSE06 often makes so wide a gap too narrow, by a few tenths of an eV or, in the widest, by over 2 eV, so levels may lie further from one edge or both than is given, and one just inside the true gap may be missed. The edges' error also passes into the formation energies of charged states, and of those with a shallow or localised carrier.", "The chemical potentials rest on energies at 0 K in r²SCAN, by our DFT code, of the elements, the host and any competing phases, each relaxed within its symmetry and searched for lower magnetic states in small cells. Those phases were picked from lists of known and predicted crystals by earlier calculations and learned potentials' estimates, so one may have been missed. Unmeasured cells that seem to be only the host with a little of the guest weren't counted.", "The formation energy depends only on the difference between the two chemical potentials, and other pairs may give the same.", "The potentials depend on a compound of which our lists have no measured structure. If it isn't really so stable, the defect would usually cost less."], "on HSE06": ["Our DFT code then relaxed the perfect cell and three of the defect's structures in HSE06, on the same lattice. The perfect cell's atoms hardly moved. The valence-band top and the gap of 9.47 eV are HSE06's by our DFT code for the crystal's own cell, whose atoms were relaxed likewise, but on a k-mesh and with its symmetry kept. That hardly changed the gap.", "At each structure's end our DFT code searched for a lower electronic state, with the net spin free. The atoms were held in that search, so it can miss a state that is lower only once they have moved. For the states that count it found none more than 0.03 eV lower.", "With r²SCAN, VASP also relaxed the states that are stable or nearly so in a larger supercell, of 192 atoms whose images lie 13.1 Å apart, and corrected them likewise. That changed their energies by +0.03 eV at +1, 0.00 eV at 0 and −0.07 eV at −1. HSE06 wasn't run in that cell, and its energies at those charges are given the same changes. Any other charge takes the change of the nearest one that was repeated.", "As the Fermi level rises through the gap, the defect's charge goes from +1 to 0, then −1. (+1/0) lies 6.80 eV above the valence-band top and 2.66 eV below the conduction-band bottom. (0/−1) lies 7.00 eV above the valence-band top and 2.47 eV below the conduction-band bottom.", "Counting from the valence-band top, the study from r²SCAN's energies, in the same gap, has (+1/0) at 6.68 eV; (0/−1) at 7.00 eV.", "At a charge of +1, it has 6 F at 2.06 Å, where Mg had 6 F at 1.99 Å. At a charge of 0, with one unpaired electron and 51% of the atoms' spin on one In, it has 6 F at 2.19 to 2.25 Å, where Mg had 6 F at 1.99 Å. At a charge of −1, it has 6 F at 2.33 to 2.50 Å, where Mg had 6 F at 1.99 Å, and lies 0.4 Å off the site.", "The defect's own relaxation in HSE06 gained 0.01 eV at +1, 0.00 eV at 0 and 0.01 eV at −1.", "At a charge of 0 the defect can capture a hole from the valence-band top, which frees 6.80 eV. The atoms then move, by 2.1 amu^½ Å in mass-weighted distance, and give 2.14 eV to phonons, so the emission peaks at 4.66 eV. Of that relaxation, 0.67 eV is the correction for the cell's size, mostly for the ions' polarisation beyond it. The motion and its forces are only those within the cell. By the forces that set off that motion, the phonons' mean energy is 57 meV, and so the Huang–Rhys factor is 37. That makes the band 0.83 eV wide at half its height in the cold, and 0.92 eV at 300 K. The two states' parabolas cross 2.5 eV up, which is the classical barrier to capture without light. Any error in HSE06's gap passes into these energies. Stiff modes rule the phonons' mean energy, so the Huang–Rhys factor is a lower bound. This hybrid's light, as it's calculated here, wasn't checked against measurement.", "The charge 0 is stable by only 0.10 eV, which is within this method's error, so it may not be stable at all. HSE06 often makes so wide a gap too narrow, by a few tenths of an eV or, in the widest, by over 2 eV, so levels may lie further from one edge or both than is given, and one just inside the true gap may be missed."], "on DD-RSH-CAM": ["Our DFT code then relaxed the perfect cell and three of the defect's structures in DD-RSH-CAM, on the same lattice. The perfect cell's atoms moved by up to 0.01 Å, which gained 0.03 eV, and the defect's structures were given the same moves beforehand. The valence-band top and the gap of 14.21 eV are DD-RSH-CAM's by our DFT code for the crystal's own cell, whose atoms were relaxed likewise, but on a k-mesh and with its symmetry kept. That widened the gap by 0.01 eV. DD-RSH-CAM's share of exact exchange falls from 100% at short range to 51% at long range, which is the inverse of the crystal's electronic permittivity, and is half way between at 0.3 Å.", "At each structure's end our DFT code searched for a lower electronic state, with the net spin free. The atoms were held in that search, so it can miss a state that is lower only once they have moved. For the states that count it found none more than 0.03 eV lower.", "With r²SCAN, VASP also relaxed the states that are stable or nearly so in a larger supercell, of 192 atoms whose images lie 13.1 Å apart, and corrected them likewise. That changed their energies by +0.03 eV at +1, 0.00 eV at 0 and −0.07 eV at −1. DD-RSH-CAM wasn't run in that cell, and its energies at those charges are given the same changes. Any other charge takes the change of the nearest one that was repeated.", "As the Fermi level rises through the gap, the defect's charge goes from +1 to −1. (+1/−1) lies 10.39 eV above the valence-band top and 3.83 eV below the conduction-band bottom. It takes more than one electron at once, but there the charge 0 lies 0.02 eV higher, so near that a negative U isn't shown.", "Counting from the valence-band top, the study from r²SCAN's energies, in HSE06's gap of 9.5 eV, has (+1/0) at 6.68 eV; (0/−1) at 7.00 eV. That puts (+1/0) 2.79 eV and (0/−1) 2.46 eV below HSE06's conduction-band bottom.", "At a charge of +1, it has 6 F at 2.05 Å, where Mg had 6 F at 1.99 Å. At a charge of −1, it has 6 F at 2.37 to 2.50 Å, where Mg had 6 F at 1.99 Å, and lies 0.3 Å off the site.", "The defect's own relaxation in DD-RSH-CAM gained 0.04 eV at +1, 0.01 eV at 0 and 0.05 eV at −1.", "The following capture's numbers are only for information, and aren't settled, since one of its two states isn't counted as stable. At a charge of −1 the defect can capture a hole from the valence-band top, which frees 10.36 eV. The atoms then move, by 4.1 amu^½ Å in mass-weighted distance, and give 2.23 eV to phonons, so the emission peaks at 8.13 eV. Of that relaxation, 0.67 eV is the correction for the cell's size, mostly for the ions' polarisation beyond it. The motion and its forces are only those within the cell. By the forces that set off that motion, the phonons' mean energy is 50 meV, and so the Huang–Rhys factor is 44. That makes the band 0.79 eV wide at half its height in the cold, and 0.91 eV at 300 K. The two states' parabolas cross 7.4 eV up, which is the classical barrier to capture without light. Any error in DD-RSH-CAM's gap passes into these energies. This capture is at the level (0/−1), 10.36 eV above the valence-band top and 3.85 eV below the conduction-band bottom. That isn't among the levels above, since the state at a charge of 0 misses being stable by 0.02 eV where it comes nearest. In that state, with one unpaired electron and 55% of the atoms' spin on one In, it has 6 F at 2.20 to 2.25 Å, where Mg had 6 F at 1.99 Å.", "In our tests on seven alkali halides, DD-RSH-CAM's gap was within 0.45 eV of the measured one in five, and 0.8 and 1.3 eV too wide in the two fluorides. So this gap may be too wide, and levels may lie nearer one edge or both than is given."]}, "run_times": ["HSE06 single point, with a search for lower states, in our DFT code, 2 runs (78 atoms): 116 to 225 s each on 8 vCPUs (AMD EPYC).", "HSE06 relaxation, with a search for lower states, in our DFT code, 4 runs (78 atoms): 119 to 1,244 s each on 8 vCPUs (AMD EPYC, Intel Xeon).", "HSE06 band edges of the host in our DFT code (6 atoms): 5 s on 16 vCPUs (AMD EPYC).", "HSE06 relaxation of the host's own cell in our DFT code (6 atoms): 10 s on 8 vCPUs (AMD EPYC).", "HSE06 band edges of the host in our DFT code (6 atoms): 11 s on 8 vCPUs (AMD EPYC).", "DD-RSH-CAM single point, with a search for lower states, in our DFT code, 2 runs (78 atoms): 427 to 546 s each on 8 vCPUs (AMD EPYC).", "DD-RSH-CAM relaxation, with a search for lower states, in our DFT code, 4 runs (78 atoms): 270 to 1,207 s each on 8 vCPUs (AMD EPYC, Intel Xeon).", "DD-RSH-CAM band edges of the host in our DFT code (6 atoms): 10 s on 16 vCPUs (AMD EPYC).", "DD-RSH-CAM relaxation of the host's own cell in our DFT code (6 atoms): 80 s on 8 vCPUs (Intel Xeon).", "DD-RSH-CAM band edges of the host in our DFT code (6 atoms): 14 s on 8 vCPUs (AMD EPYC).", "HSE06 single point of a reference in our DFT code, 2 runs (1 to 2 atoms): 24 to 26 s each on 8 vCPUs (AMD EPYC).", "r²SCAN single point, with a search for lower states, in our DFT code, 4 runs (78 atoms): 30 to 49 s each on 8 vCPUs (AMD EPYC).", "r²SCAN single point of a reference in our DFT code, 2 runs (1 to 2 atoms): 4 s each on 8 vCPUs (AMD EPYC).", "G₀W₀ of the host in our DFT code (6 atoms): 6 s on 16 vCPUs (AMD EPYC).", "G₀W₀ of a doped supercell in our DFT code, 2 runs (78 atoms): 45 to 162 s each on 16 vCPUs (AMD EPYC)."]}